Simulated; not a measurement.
{"what": "The passage of one He atom from the gas through graphene with no defect.", "series": ["Gases through graphene with no defect (the gas changes)", "He through openings in graphene (the opening changes)", "He through sheets with no defect (the sheet changes)"], "method": "Plane-wave PAW DFT in VASP 6.6.1, with Gaussian smearing of 0.05 eV, and a correction of the energy for the cell's dipole. Structures, and every value that names no other method, are from r²SCAN+rVV10 on a shifted 2×2 k-mesh, at its own lattice constant. Structures, paths and vibrations are on quicker settings (450 eV, coarser grids and softer datasets), and the values under energies are single points at 500 eV. At each minimum and top the next lower total moment was tried too. So was the next higher, if the free guest and the empty sheet have that much, if moments were opposed, or if the gap for turning a spin was under 1.2 eV. Where a low-lying state had two or more unpaired electrons on separate atoms, one start with those opposed was tried as well. The values of HSE06+D3(BJ), rev-vdW-DF2, RPBE+D3(0) are single points at those structures, from r²SCAN+rVV10's lowest spin state and any of another total within 0.4 eV, and not their own minima or saddles. HSE06's coarse exchange grid moves a helium atom's energy with its place, so each of its values counts from the lone atom at that same place. D3 is added by the library dftd3, with no three-body term. Each value under energies includes the change that r²SCAN+rVV10 gave on a shifted 4×4 k-mesh. The periodic cell is neutral, with one guest, and the sheet free-standing, with no substrate or field. Spin is collinear, with no spin–orbit coupling. Energies are static, with no zero-point or thermal terms, except where they say so.", "search": "The learned potential PET-MAD-S 1.6 proposed the structures. It relaxed the gas from 36 random places and turns within the sheet, each at a fixed height and within 1.9 Å of the cell's middle, and from ten above it. From 2 of the lowest of those in which the gas and the sheet stayed whole, it pulled the gas out to both sides, which gave 2 whole ways through. r²SCAN+rVV10 followed the lowest from end to end, by our own optimiser: each image was relaxed across the path, with a spring to its proposed place, and the saddles of any highest humps were then converged with no spring. A saddle's order was tested only in the gas's own vibrations. Minima were relaxed in r²SCAN+rVV10 with every atom free and the cell fixed. No way was tried on which the gas comes out in pieces or changes atoms with the sheet, and reactions weren't searched for, so a lower route or minimum may exist.", "lab_check": "This kind missed four of its five marks against measurements, in r²SCAN+rVV10, one of them only for want of two rates. The barriers out of bilayer silica's cage for Ar, Kr and Xe are 1% under, 11% over and 22% over those that we infer from release temperatures on Ru (Zhong et al., Adv. Funct. Mater. 29, 1806583), so their rise from Ar to Xe is 57% too steep. Ten wells on graphene are 19% deeper in all than values scaled from graphite's, and neon's twice as deep. Three wells' heights are within 4%. Of twelve measured limits on rates through perfect sheets, ten are met, and for two we have no rate. We found no measured barrier for a known vacancy, boundary or hole, so those are unchecked.", "known_errors": "The search can miss a lower path or minimum. Eight random cases were searched again, harder and from another seed: seven gave the same within 2 meV, and one a top 16% higher. In cells 1.8 times as large, three cases on graphene and h-BN had tops and wells within 7%. The other functionals are at the main one's lattice constant, so part of their spread is strain. In graphene and h-BN, RPBE gains about 0.8 eV for each Å by which the sheet's bonds lengthen in all, which can be most of a low barrier, and rev-vdW-DF2 a third of that. On the chalcogenides that turns the relaxations' noise into up to 0.01 eV, or all of helium's well. ", "definitions": "Energies count from the free, relaxed gas and the empty sheet, unless they say otherwise. The path runs from above the sheet to below it. A height is that of the gas's centre of mass over the sheet's middle plane, as that lies about the opening. A well is a minimum in which the gas is whole, and none of its atoms lies within 1.2 times their covalent radii's sum of one of the sheet's. A minimum that fails that test counts as bonded, but for a noble gas's. The energy that is simply called the well's is that of the lowest before the path's first hump, or where the faces are alike, of any deeper one after its last, whose mirror image would come first. One within the opening is any between the first and last humps, and can lie outside the sheet. The contacts are the shortest, and the tightest for the atoms' covalent radii, and needn't be whole shells. An element's widening is the mean move, away from the gas and within the sheet's plane, of its atom that is nearest to the gas and any up to 0.3 Å further.", "empty_sheet": {"cell": "C72", "lattice_constant_A": 2.456, "faces_are_alike": true, "widest_straight_channel_radius_to_the_nuclei_A": 1.42, "buckling_A": 0.02, "cell_moment_muB": 0}, "free_gas": {"moment_muB": 0}, "energies": {"top_over_the_free_gas_eV": {"r²SCAN+rVV10": 10.39, "HSE06+D3(BJ)": 10.33, "rev-vdW-DF2": 10.26, "RPBE+D3(0)": 10.64}, "well_over_the_free_gas_eV": {"r²SCAN+rVV10": -0.018, "HSE06+D3(BJ)": -0.022, "rev-vdW-DF2": -0.024, "RPBE+D3(0)": -0.028}, "top_over_the_well_eV": {"r²SCAN+rVV10": 10.41, "HSE06+D3(BJ)": 10.35, "rev-vdW-DF2": 10.28, "RPBE+D3(0)": 10.67}}, "agreement": {"top_over_the_free_gas": "The 4 functionals span 0.38 eV (4% of r²SCAN+rVV10's value), and agree on the sign.", "well_over_the_free_gas": "The 4 functionals span 0.010 eV (56% of r²SCAN+rVV10's value), and agree on the sign."}, "the_gas's_vibrations_per_cm": {"about": "Harmonic, with the sheet held still, and negative where imaginary. Those under about 100 are within the noise.", "at_the_top": [1943, 1947], "along_the_path": -1160}, "what_zero_point_energy_would_add_to_the_top_eV": 0.241, "rates": {"about": "Passages a second through one opening, from the gas at 1 bar, by harmonic transition-state theory with no tunnelling: the prefactor times exp(−top/kT). The prefactor has the ideal gas's free energy, and its vibrations and zero-point energy, free and at the top, with the sheet held still and soft or imaginary modes taken as at least 50 cm⁻¹. It counts one saddle, however many alike there are, and assumes that the opening is empty, so it's rough, by a factor of ten or more. A method whose rate would exceed that at which the gas arrives at the channel is left out.", "at_25_C": {"the_gas's_entropy_J_per_mol_K": 126, "log10_of_arrivals_per_s": 8.7, "log10_of_the_prefactor_per_s": 3.2, "log10_of_the_rate_per_s": {"r²SCAN+rVV10": -172.4, "HSE06+D3(BJ)": -171.4, "rev-vdW-DF2": -170.2, "RPBE+D3(0)": -176.6}, "spread_in_decades": 6.4}, "at_400_C": {"the_gas's_entropy_J_per_mol_K": 143, "log10_of_arrivals_per_s": 8.5, "log10_of_the_prefactor_per_s": 5.0, "log10_of_the_rate_per_s": {"r²SCAN+rVV10": -72.8, "HSE06+D3(BJ)": -72.4, "rev-vdW-DF2": -71.8, "RPBE+D3(0)": -74.7}, "spread_in_decades": 2.8}}, "well_before_the_top": {"height_A": 2.98, "closest_contacts_A": ["He to C 3.30", "He to C 3.30", "He to C 3.30", "He to C 3.31", "He to C 3.31", "He to C 3.31"], "bader_charge_e": 0.0, "largest_move_of_a_sheet_atom_A": 0.01, "cell_moment_muB": 0}, "top_of_the_path": {"height_A": 0.0, "closest_contacts_A": ["He to C 1.52", "He to C 1.52", "He to C 1.52", "He to C 1.52", "He to C 1.52", "He to C 1.52"], "bader_charge_e": -0.11, "widening_A": {"C": 0.1}, "largest_move_of_a_sheet_atom_A": 0.1, "cell_moment_muB": 0, "energy_of_deforming_the_sheet_alone_eV": 1.38}, "path": {"about": "In r²SCAN+rVV10 on the quicker settings and the coarser mesh, with the smearing's entropy. Here energies count from the first image, in which the gas is already near the sheet, at about -0.02 eV from the free gas. The images include the saddles that were climbed. The others are only roughly relaxed, on springs, and can lie a few per cent over those. Of two humps that mirror each other only one was climbed.", "images_height_A": [3.0, 2.49, 1.99, 1.5, 0.99, 0.47, 0.0, -0.48, -0.99, -1.5, -2.0, -2.5, -3.01], "images_eV": [0.0, 0.02, 0.23, 1.08, 3.51, 7.85, 10.36, 7.79, 3.47, 1.07, 0.22, 0.02, 0.0], "saddles": [{"height_A": 0.0, "eV": 10.36}]}, "structures": {"about": "Cartesian positions in Å, from r²SCAN+rVV10, of the guest and then of 24 of the sheet's atoms about its way.", "cell": [[14.737, 0.0, 0.0], [-7.368, 12.762, 0.0], [0.0, 0.0, 14.0]], "empty": ["C 0.00 1.42 0.00", "C 1.23 0.71 0.01", "C -1.23 3.55 0.00", "C 0.00 2.84 0.00", "C 2.46 -2.84 0.00", "C 1.23 -0.71 0.01", "C 2.46 -1.42 0.01", "C 2.46 1.42 0.01", "C 3.68 0.71 0.01", "C 1.23 3.55 0.00", "C 2.46 2.84 0.01", "C 3.68 -0.71 0.01", "C -3.68 0.71 0.00", "C -2.46 -2.84 0.00", "C -1.23 -3.55 0.00", "C -3.68 -0.71 0.00", "C -2.46 -1.42 0.00", "C -2.46 1.42 0.00", "C -1.23 0.71 0.00", "C -2.46 2.84 -0.01", "C 0.00 -2.84 0.01", "C 1.23 -3.55 0.00", "C -1.23 -0.71 0.00", "C 0.00 -1.42 0.01"], "well_before_the_top": ["He -0.01 0.01 2.98", "C 0.00 1.42 0.00", "C 1.23 0.71 0.00", "C -1.23 3.55 0.00", "C 0.00 2.84 0.00", "C 2.46 -2.84 0.00", "C 1.23 -0.71 0.00", "C 2.46 -1.42 0.00", "C 2.46 1.42 0.00", "C 3.68 0.71 0.00", "C 1.23 3.55 0.00", "C 2.46 2.84 0.00", "C 3.68 -0.71 0.00", "C -3.68 0.71 0.00", "C -2.46 -2.84 0.00", "C -1.23 -3.55 0.00", "C -3.68 -0.71 0.00", "C -2.46 -1.42 0.00", "C -2.46 1.42 0.00", "C -1.23 0.71 0.00", "C -2.46 2.84 0.00", "C 0.00 -2.84 0.00", "C 1.23 -3.55 0.00", "C -1.23 -0.71 0.00", "C 0.00 -1.42 0.00"], "top_of_the_path": ["He 0.00 0.00 -0.01", "C 0.00 1.52 -0.01", "C 1.31 0.76 -0.01", "C -1.24 3.58 0.00", "C 0.00 2.90 0.00", "C 2.47 -2.87 0.00", "C 1.31 -0.76 -0.01", "C 2.51 -1.45 0.00", "C 2.51 1.45 0.00", "C 3.72 0.71 0.00", "C 1.24 3.58 0.00", "C 2.47 2.87 0.00", "C 3.72 -0.71 0.00", "C -3.72 0.71 0.00", "C -2.47 -2.87 0.00", "C -1.24 -3.58 0.00", "C -3.72 -0.71 0.00", "C -2.51 -1.45 0.00", "C -2.51 1.45 0.00", "C -1.31 0.76 -0.01", "C -2.47 2.87 0.00", "C 0.00 -2.90 0.00", "C 1.24 -3.58 0.00", "C -1.31 -0.76 -0.01", "C 0.00 -1.52 -0.01"]}, "run_times": ["r²SCAN+rVV10 relaxations of the perfect sheet's unit in VASP, at eight lattice constants (2 atoms): 292 s on 8 vCPUs (AMD EPYC).", "r²SCAN+rVV10 relaxation in VASP, with any trials of other spin states, 4 runs (72 to 73 atoms): 331 to 2,545 s each on 16 vCPUs (AMD EPYC, Intel Xeon).", "a search for resting places and paths, by the learned potential PET-MAD-S 1.6 (73 atoms): 325 s on 8 vCPUs (AMD EPYC).", "r²SCAN+rVV10 relaxation of one image across its path, in VASP, 13 runs (73 atoms): 246 to 5,263 s each on 16 vCPUs (AMD EPYC, Intel Xeon).", "r²SCAN+rVV10 search for a saddle in VASP, with the guest's vibrations and any trials of other spin states there (73 atoms): 9,353 s on 16 vCPUs (Intel Xeon).", "single points in VASP, with any trials of other spin states, by r²SCAN+rVV10, rev-vdW-DF2, RPBE+D3(0), 3 runs (72 to 73 atoms): 2,449 to 2,871 s each on 16 vCPUs (AMD EPYC, Intel Xeon).", "single points in VASP, with any trials of other spin states, by r²SCAN+rVV10, HSE06+D3(BJ), 3 runs (72 to 73 atoms): 1,247 to 2,359 s each on 32 vCPUs (AMD EPYC).", "single points in VASP, with any trials of other spin states, by r²SCAN+rVV10, HSE06+D3(BJ), 3 runs (1 atoms): 85 to 87 s each on 8 vCPUs (AMD EPYC).", "single points in VASP, with any trials of other spin states, by r²SCAN+rVV10 (72 atoms): 530 s on 16 vCPUs (AMD EPYC).", "single points in VASP, with any trials of other spin states, by r²SCAN+rVV10, rev-vdW-DF2, RPBE+D3(0) (1 atoms): 152 s on 8 vCPUs (AMD EPYC).", "single points in VASP, with any trials of other spin states, by r²SCAN+rVV10 (1 atoms): 49 s on 8 vCPUs (AMD EPYC)."]}